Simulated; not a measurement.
{"formula": "BaIr2Sb2", "space_group": "P2_1/m", "property": "relaxed structure and formation energy", "method": {"name": "r²SCAN", "program": "our DFT code", "known_error": "On compounds other than oxides and halides in our tests, it missed measured formation enthalpies by 0.06 eV per atom and volumes by 1.6% on average. Its competing phases and elements may have used any of our builds. Put on one zero, their energies agreed within 0.13 meV per atom in nine of ten, but about one magnetic run in fifty ended in another state."}, "notes": ["The values with spin–orbit coupling rest on a further run, with no atom moved. All the others leave it out. In our tests on six compounds, our DFT code and VASP differed by 0.01 eV per atom on average in the coupling's effect on the formation energy.", "The hull is built from a list of measured and predicted phases of these elements, in the same method. Most of those were relaxed by a learned potential and then loosely by DFT, which in a few left the potential's cell as it was.", "In our tests the cohesive energies of 22 transition metals missed by 0.4 eV per atom on average, and a compound carries its elements' errors in proportion.", "The states at the Fermi level are averaged over about 0.1 eV.", "A label such as Ir1 counts that element's sites, in the structure's order.", "The formation energy is relative to bcc Ba, fcc Ir and rhombohedral Sb."], "values": {"formation_energy_eV_per_atom": -0.579, "energy_above_hull_meV_per_atom": 50, "cohesive_energy_eV_per_atom": 4.85, "band_gap_eV": 0.0, "states_at_fermi_level_per_eV_per_atom": 0.5, "unenhanced_sommerfeld_coefficient_mJ_per_K2_per_mol_of_atoms": 1.17, "density_g_per_cm3": 10.93, "volume_Å3_per_atom": 23.25, "magnetic_order": "none", "formation_energy_with_spin_orbit_eV_per_atom": -0.561, "band_gap_with_spin_orbit_eV": 0.0, "states_at_fermi_level_with_spin_orbit_per_eV_per_atom": 0.49, "dimensions_of_bonding": 3, "is_polar": false, "nearest_neighbours_Å": {"Ir–Sb": 2.66, "Ba–Ir": 3.21}, "neighbours": {"Ba": "9 Ir at 3.21 to 3.85 Å and 8 Sb at 3.50 to 3.69 Å [1 more Sb at 3.86 Å]", "Ir1": "5 Sb (2 at 2.66, 2 at 2.68 and 1 at 2.72 Å) and 4 Ba (2 at 3.58 and 2 at 3.64 Å)", "Ir2": "4 Sb (1 at 2.67, 2 at 2.68 and 1 at 2.77 Å), 2 Ir at 2.95 Å and 4 Ba (1 at 3.21, 2 at 3.55 and 1 at 3.78 Å)", "Sb1": "5 Ir at 2.67 to 2.77 Å and 4 Ba (2 at 3.53 and 2 at 3.69 Å) [1 more Ba at 3.86 Å]", "Sb2": "4 Ir (2 at 2.66 and 2 at 2.68 Å), 4 Sb (2 at 3.32 and 2 at 3.36 Å) and 4 Ba (2 at 3.50, 1 at 3.53 and 1 at 3.56 Å)"}, "lowest_mixture_of_other_formulas": [{"formula": "Ba5Sb4", "space_group": "Cmce", "share_of_atoms": 0.36, "formation_energy_eV_per_atom": -1.313, "structure_is_from": "the Materials Project"}, {"formula": "IrSb2", "space_group": "P2_1/c", "share_of_atoms": 0.36, "formation_energy_eV_per_atom": -0.434, "structure_is_from": "the Materials Project"}, {"formula": "Ir", "share_of_atoms": 0.28}], "energy_above_that_mixture_meV_per_atom": 50}, "structure": {"cell": {"a": 4.767, "b": 4.687, "c": 10.411, "beta": 91.73}, "sites": [["Ba", "2e", 0.2408, 0.25, 0.2496], ["Ir", "2e", 0.2604, 0.25, 0.6195], ["Ir", "2e", 0.8128, 0.25, 0.0061], ["Sb", "2e", 0.2926, 0.25, 0.8804], ["Sb", "2e", 0.7528, 0.25, 0.5012]], "relaxed_in": "r²SCAN", "before_relaxation": {"source": "a calculated one, made by putting other elements into a structure from the Materials Project or the Crystallography Open Database and relaxing it with the learned potential PET-OMat", "space_group": "P2_1/m", "cell": {"a": 4.809, "b": 4.693, "c": 10.516, "beta": 91.7}, "sites": [["Ba", "2e", 0.2404, 0.25, 0.2504], ["Ir", "2e", 0.2589, 0.25, 0.6181], ["Ir", "2e", 0.8091, 0.25, 0.0025], ["Sb", "2e", 0.2892, 0.25, 0.8786], ["Sb", "2e", 0.752, 0.25, 0.5021]]}}, "notes_on_the_results": {"notes": ["DFT reaches this structure both by itself and after a learned potential has taken the relaxation's first steps. No distortion of lower symmetry was looked for, except any that an order of spins or orbitals brings, so the crystal may be unstable against one.", "Another structure of this formula, one built by analogy with a form of BaIr₂P₂, in space group I4/mmm, lies 17 meV per atom above the crystal.", "No lower state came from starting with parallel or opposed spins."]}, "run_times": {"relaxation_and_ground_state": ["The learned potential PET-MAD, first guess at the structure, which DFT may not use (10 atoms): 16 s on 4 vCPUs (AMD EPYC).", "Our DFT code, r²SCAN single point, 10 runs (10 atoms): from 10 s (168 k-points, light settings) to 26 s (168 k-points, spin-polarised, light settings) on 4 vCPUs (AMD EPYC), summing to 3.0 min.", "Our DFT code, r²SCAN single point, 21 runs: from 9 s (10 atoms, 144 k-points, spin-polarised, light settings) to 56 s (40 atoms, 48 k-points, spin-polarised, light settings) on 16 vCPUs, summing to 7.0 min.", "Our DFT code, r²SCAN relaxation, 8 runs: from 10 s (10 atoms, 64 k-points, 5 steps) to 40 s (20 atoms, 80 k-points, spin-polarised, 5 steps) on 16 vCPUs (AMD EPYC), summing to 3.5 min.", "Our DFT code, r²SCAN single point (10 atoms, 168 k-points, spin-polarised, light settings): 2.6 min on 4 vCPUs (AMD EPYC).", "Our DFT code, r²SCAN single point, 3 runs (20 atoms, spin-polarised, light settings): from 39 s (72 k-points) to 56 s (84 k-points) on 16 vCPUs (AMD EPYC), summing to 2.3 min.", "Our DFT code, r²SCAN single point with band energies (10 atoms, 196 k-points, bands at 294 k-points): 15 s on 16 vCPUs (AMD EPYC).", "Our DFT code, r²SCAN single point with density of states (10 atoms, 72 k-points, 576-point k-mesh for the density of states): 16 s on 16 vCPUs (AMD EPYC).", "Our DFT code, r²SCAN+SOC single point with density of states (10 atoms, 72 k-points, 576-point k-mesh for the density of states): 39 s on 16 vCPUs (AMD EPYC).", "Together these used 4.1 vCPU-hours."]}}